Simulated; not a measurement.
{"formula": "MnF2", "space_group": "P4_2/mnm", "property": "the optical frequencies, with the atoms that move in each", "method": {"name": "lattice dynamics at Γ, starting from the crystal as relaxed in MS2", "program": "VASP 6.6.1", "run_in": "MS2", "as_run": ["VASP calculated the vibrations at Γ from displacements in MS2, for the relaxed crystal, in its magnetic order."], "in_general": "The harmonic frequencies at the zone centre of the primitive cell are calculated in the ground state's own method and magnetic order, for a metal or an insulator. They leave out the longitudinal shift, anharmonicity and the rest of the zone, so they can't show that a crystal is stable. Against 15 or more crystals' measurements, r²SCAN's and HSE06's highest frequency was typically 2 or 3% off, more if soft. Our DFT code gives the force constants, or VASP the forces on displaced atoms, from which our own scripts take them. The scripts impose the crystal's symmetry and the acoustic sum rule, and find the modes."}, "notes": ["VASP calculated the vibrations at Γ from displacements in MS2, for the relaxed crystal, in its magnetic order."], "values": {"lowest_optical_vibration_at_Γ_in_cm⁻¹": 72, "highest_vibration_at_Γ_without_the_longitudinal_shift_in_cm⁻¹": 465}, "structure": {"cell": {"a": 4.881, "c": 3.312}, "sites": [["Mn", "2a", 0, 0, 0], ["F", "4f", 0.3054, 0.3054, 0]], "relaxed_in": "MS2", "starting_structure": "a measured one from the Crystallography Open Database"}, "notes_on_the_results": {"notes": ["Optical vibrations at Γ in cm⁻¹, each with the element that has the largest share of its kinetic energy: 72 (100% F), 114 (76% Mn), 148 (×2, 75% F), 210 (100% F), 235 (×2, 100% F), 249 (×2, 98% Mn), 279 (59% F), 319 (100% F), 319 (76% F), 349 (×2, 83% F), 465 (100% F). In a polar crystal these are the transverse frequencies.", "Each element's frequency in cm⁻¹, if one of its atoms moved in every primitive cell, all in step, with the other atoms held, as a root mean square over sites and directions: Mn 201 and F 265. That leaves out the forces between an atom and its own copies, the nearest 3.3 Å away, so an atom that moved alone could be far faster. The root mean square of all the frequencies at Γ, with the three acoustic ones as zero, is 245 cm⁻¹."]}, "run_times": {"this_calculation": ["VASP, MS2 forces in one displaced cell for Γ phonons, 5 runs (6 atoms, 180 k-points, spin-polarised): 2.2 to 3.9 min each on 16 vCPUs, summing to 17 min."]}}